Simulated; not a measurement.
{"formula": "YAu2Sn2", "space_group": "P2_1/m", "property": "Mössbauer parameters", "of": {"nucleus": "197Au"}, "method": {"name": "r²SCAN", "program": "dft", "known_error": "Those of linear gold(I) were 11 to 38% too small, and those of square-planar gold(III) up to 1.9 mm/s off, most of all where the measured one is near zero."}, "notes": ["Spin–orbit coupling is left out, which can move the gradients at and beside Au and Sn. In our tests it moved some heavy elements' by next to nothing, and Bi's in Bi₂Se₃ by over half.", "Where the asymmetry is near 1, the signs and Vzz's axis say little.", "The line was fitted to shifts from −1.47 to +2.45 mm/s, so one outside that range may be further off."], "structure": {"cell": {"a": 4.668, "b": 4.618, "c": 11.551, "beta": 103.17}, "sites": [["Y", "2e", 0.1544, 0.25, 0.3138], ["Au", "2e", 0.7208, 0.25, 0.4883], ["Au", "2e", 0.7922, 0.25, 0.8445], ["Sn", "2e", 0.2908, 0.25, 0.0218], ["Sn", "2e", 0.3134, 0.25, 0.653]], "relaxed_in": "r²SCAN", "starting_structure": "a calculated one from the Alexandria database"}, "values": {"sites": {"Au1": {"isomer_shift_mm_per_s": null, "quadrupole_splitting_mm_per_s": 1.43, "Vzz_1e21_V_per_m2": 13.3, "asymmetry": 0.28, "Vzz_axis": "at 83° to its shortest bond (to Sn)"}, "Au2": {"isomer_shift_mm_per_s": null, "quadrupole_splitting_mm_per_s": 1.97, "Vzz_1e21_V_per_m2": 16.5, "asymmetry": 0.89, "Vzz_axis": "at 83° to its shortest bond (to Sn)"}}}, "ground_state": {"method": "r²SCAN", "program": "dft", "energy_above_hull_meV_per_atom": 113, "magnetic_order": "none"}, "notes_on_the_results": {"notes": ["The parameters are for atoms at rest. Velocities are for the γ ray of 77.3 keV. The splitting has the sign of eQVzz, for the ground level's tabulated quadrupole moment Q of +547 mb (Stone, IAEA, INDC(NDS)-0833, 2021). A site's number counts its element's sites in the structure's order.", "At Au1 the isomer shift comes out as +3.28 mm/s.", "At Au2 the isomer shift comes out as +4.84 mm/s.", "By Löwdin's projections in the DFT code, Au1's d orbitals hold 9.64 electrons, and dxy + dx²−y² − (dxz + dyz)/2 − dz² is −0.01, with z along the axis of Vzz; Au2's d orbitals hold 9.61 electrons, and dxy + dx²−y² − (dxz + dyz)/2 − dz² is −0.08, with z along the axis of Vzz. These counts move charge from anions to cations, so they compare only between sites with like neighbours, and to about 0.03 electron. A positive imbalance makes Vzz more positive, but uneven p orbitals, which aren't counted, often outweigh it.", "The isomer shift is against a source in Pt, from the density at the nucleus by a straight line that is fitted to the measured shifts of 12 sites. It misses those by nearly a fifth of their range, so the shift isn't given as a value."]}, "run_times": {"this_property": ["r²SCAN single point with electric field gradients (10 atoms, 1,620 k-points): 48 s on 16 vCPUs (Intel Xeon).", "r²SCAN single point with electric field gradients on a coarser k-mesh as a check (10 atoms, 840 k-points): 1.9 min on 4 vCPUs (Intel Xeon).", "r²SCAN single point (10 atoms, 396 k-points): 26 s on 16 vCPUs (Intel Xeon).", "Together these used 28 vCPU-minutes."]}}